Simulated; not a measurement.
{"series": "Light impurities in WSi₂, between the sites", "what_changes": "the guest", "about": "These values are gathered from the members' own records, and the series may have further members that aren't given here. A pair of members is compared in the methods that have both. The methods disagree on it if two put it in opposite orders, each by more than any stated margin, and it's otherwise too close to tell if one is within that margin. Signs are counted likewise. A percentage is null where the mean size is within the margin. Agreement between methods doesn't show that they're right.", "quantities": [{"quantity": "the static solution energy from the guest's element, in eV", "methods_and_checks": ["Calculated in VASP, in an ideal crystal, at r²SCAN's structures, which began from learned potentials' searches. The other methods are single points. We found no sound measurement for this sort of guest and host, so these values are unchecked."], "members": [{"member": "H", "note": "The guest's element is taken as H₂ gas. Its own record lists a doubt.", "r²SCAN": 1.47, "r²SCAN+rVV10": 1.43, "PBEsol": 1.21, "RPBE": 1.52}, {"member": "He", "note": "The guest's element is taken as He gas. Its own record lists a doubt.", "r²SCAN": 5.84, "r²SCAN+rVV10": 5.83, "PBEsol": 5.38, "RPBE": 5.65}, {"member": "B", "note": "The guest's element is taken as α-rhombohedral B. Its own record lists a doubt.", "r²SCAN": 2.76, "r²SCAN+rVV10": 2.76, "PBEsol": 2.76, "RPBE": 2.72}, {"member": "C", "note": "The guest's element is taken as diamond, which is not its standard state. Its own record lists a doubt.", "r²SCAN": 4.76, "r²SCAN+rVV10": 4.79, "PBEsol": 4.47, "RPBE": 4.31}, {"member": "N", "note": "The guest's element is taken as N₂ gas. Its own record lists a doubt.", "r²SCAN": 3.22, "r²SCAN+rVV10": 3.12, "PBEsol": 2.71, "RPBE": 3.24}, {"member": "O", "note": "The guest's element is taken as O₂ gas. Its own record lists a doubt.", "r²SCAN": 1.46, "r²SCAN+rVV10": 1.37, "PBEsol": 1.14, "RPBE": 1.66}, {"member": "F", "note": "The guest's element is taken as F₂ gas. Its own record lists a doubt.", "r²SCAN": 2.83, "r²SCAN+rVV10": 2.81, "PBEsol": 2.92, "RPBE": 3.2}, {"member": "P", "note": "The guest's element is taken as P₂ gas, which is not its standard state. Its own record lists a doubt.", "r²SCAN": 5.66, "r²SCAN+rVV10": 5.52, "PBEsol": 5.22, "RPBE": 5.59}, {"member": "S", "note": "The guest's element is taken as S₂ gas, which is not its standard state. Its own record lists a doubt.", "r²SCAN": 6.58, "r²SCAN+rVV10": 6.46, "PBEsol": 5.75, "RPBE": 6.17}, {"member": "Cl", "note": "The guest's element is taken as Cl₂ gas. Its own record lists a doubt.", "r²SCAN": 8.88, "r²SCAN+rVV10": 8.76, "PBEsol": 8.11, "RPBE": 8.56}, {"member": "Br", "note": "The guest's element is taken as Br₂ gas, which is not its standard state. In its lowest form the guest has taken a host atom's site, and pushed that atom out. In the lowest interstitial at least one of the host's atoms has left its own site, which may take a high barrier. The values assume that such an atom stays near, though it may go off altogether and leave the guest with a vacancy. By the quicker settings, the guest in the undisturbed crystal lies about 1.0 eV higher, and would have a higher solution energy, a stronger binding to vacancies and perhaps a lower barrier, by up to that much. Its own record lists a doubt.", "r²SCAN": 10.74, "r²SCAN+rVV10": 10.61, "PBEsol": 10.11, "RPBE": 10.41}, {"member": "I", "note": "The guest's element is taken as I₂ gas, which is not its standard state. In its lowest form the guest has taken a host atom's site, and pushed that atom out. In the lowest interstitial at least one of the host's atoms has left its own site, which may take a high barrier. The values assume that such an atom stays near, though it may go off altogether and leave the guest with a vacancy. Its own record lists a doubt.", "r²SCAN": 12.23, "r²SCAN+rVV10": 12.04, "PBEsol": 11.32, "RPBE": 11.71}], "agreement": {"margin": 0.03, "all methods": {"on_each_member's_sign": {"agree": 12, "disagree": 0}, "on_each_pair's_order": {"agree": 63, "disagree": 3}}, "r²SCAN+rVV10 against r²SCAN": {"on_each_member's_sign": {"agree": 12, "disagree": 0}, "on_each_pair's_order": {"agree": 65, "disagree": 0, "too_close_to_tell": 1}, "mean_difference": -0.0775, "mean_absolute_difference_as_percent_of_the_mean_size": 1.5, "mean_absolute_difference_in_changes_between_members_as_percent_of_their_mean_size": 1.9}, "PBEsol against r²SCAN": {"on_each_member's_sign": {"agree": 12, "disagree": 0}, "on_each_pair's_order": {"agree": 63, "disagree": 2, "too_close_to_tell": 1}, "mean_difference": -0.444, "mean_absolute_difference_as_percent_of_the_mean_size": 8.3, "mean_absolute_difference_in_changes_between_members_as_percent_of_their_mean_size": 8.9}, "RPBE against r²SCAN": {"on_each_member's_sign": {"agree": 12, "disagree": 0}, "on_each_pair's_order": {"agree": 65, "disagree": 0, "too_close_to_tell": 1}, "mean_difference": -0.141, "mean_absolute_difference_as_percent_of_the_mean_size": 4.5, "mean_absolute_difference_in_changes_between_members_as_percent_of_their_mean_size": 7.9}}}, {"quantity": "the static migration barrier in the easiest direction, in eV", "methods_and_checks": [{"for": ["H"], "about": "Calculated in VASP, in an ideal crystal, at r²SCAN's structures, which began from learned potentials' searches. The other methods are single points. A check against measurements of hydrogen in compounds had too few cases for a verdict."}, {"for": ["He", "F", "P", "S", "Cl", "Br", "I"], "about": "Calculated in VASP, in an ideal crystal, at r²SCAN's structures, which began from learned potentials' searches. The other methods are single points. We found no sound measurement for this sort of guest and host, so these values are unchecked."}, {"for": ["B", "C", "N", "O"], "about": "Calculated in VASP, in an ideal crystal, at r²SCAN's structures, which began from learned potentials' searches. The other methods are single points. A check against measurements of B, C, N or O in compounds had too few cases for a verdict."}], "members": [{"member": "H", "note": "Its own record lists a doubt.", "r²SCAN": 0.31, "r²SCAN+rVV10": 0.32, "PBEsol": 0.38, "RPBE": 0.31}, {"member": "He", "note": "With vacancies in equilibrium, r²SCAN has at most about 10^-15 of the guests as interstitials at 400 °C. Its own record lists a doubt.", "r²SCAN": 0.56, "r²SCAN+rVV10": 0.58, "PBEsol": 0.69, "RPBE": 0.62}, {"member": "B", "note": "With vacancies in equilibrium, r²SCAN has at most about 10^-11 of the guests as interstitials at 400 °C. Its own record lists a doubt.", "r²SCAN": 2.05, "r²SCAN+rVV10": 2.08, "PBEsol": 1.77, "RPBE": 1.62}, {"member": "C", "note": "With vacancies in equilibrium, r²SCAN has at most about 10^-8 of the guests as interstitials at 400 °C. Its own record lists a doubt.", "r²SCAN": 0.81, "r²SCAN+rVV10": 0.82, "PBEsol": 0.95, "RPBE": 0.86}, {"member": "N", "note": "Its own record lists a doubt.", "r²SCAN": 0.92, "r²SCAN+rVV10": 0.93, "PBEsol": 0.93, "RPBE": 0.86}, {"member": "O", "note": "With vacancies in equilibrium, r²SCAN has at most about 10^-3 of the guests as interstitials at 400 °C. Its own record lists a doubt.", "r²SCAN": 0.99, "r²SCAN+rVV10": 1.0, "PBEsol": 1.0, "RPBE": 0.94}, {"member": "F", "note": "With vacancies in equilibrium, r²SCAN has at most about 10^-18 of the guests as interstitials at 400 °C. Its own record lists a doubt.", "r²SCAN": 0.43, "r²SCAN+rVV10": 0.4, "PBEsol": 0.27, "RPBE": 0.24}, {"member": "P", "note": "With vacancies in equilibrium, r²SCAN has at most about 10^-46 of the guests as interstitials at 400 °C. Its own record lists a doubt.", "r²SCAN": 1.2, "r²SCAN+rVV10": 1.24, "PBEsol": 1.08, "RPBE": 0.96}, {"member": "S", "note": "With vacancies in equilibrium, r²SCAN has at most about 10^-38 of the guests as interstitials at 400 °C. Its own record lists a doubt.", "r²SCAN": 1.04, "r²SCAN+rVV10": 1.05, "PBEsol": 1.17, "RPBE": 1.11}, {"member": "Cl", "note": "With vacancies in equilibrium, r²SCAN has at most about 10^-36 of the guests as interstitials at 400 °C. Its own record lists a doubt.", "r²SCAN": 1.55, "r²SCAN+rVV10": 1.57, "PBEsol": 1.74, "RPBE": 1.61}, {"member": "Br", "note": "In its lowest form the guest has taken a host atom's site, and pushed that atom out. In the lowest interstitial at least one of the host's atoms has left its own site, which may take a high barrier. The values assume that such an atom stays near, though it may go off altogether and leave the guest with a vacancy. By the quicker settings, the guest in the undisturbed crystal lies about 1.0 eV higher, and would have a higher solution energy, a stronger binding to vacancies and perhaps a lower barrier, by up to that much. With vacancies in equilibrium, r²SCAN has at most about 10^-42 of the guests as interstitials at 400 °C. Its own record lists a doubt.", "r²SCAN": 1.68, "r²SCAN+rVV10": 1.69, "PBEsol": 1.46, "RPBE": 1.47}, {"member": "I", "note": "In its lowest form the guest has taken a host atom's site, and pushed that atom out. In the lowest interstitial at least one of the host's atoms has left its own site, which may take a high barrier. The values assume that such an atom stays near, though it may go off altogether and leave the guest with a vacancy. With vacancies in equilibrium, r²SCAN has at most about 10^-44 of the guests as interstitials at 400 °C. Its own record lists a doubt.", "r²SCAN": 3.22, "r²SCAN+rVV10": 3.27, "PBEsol": 2.98, "RPBE": 2.81}], "agreement": {"margin": 0.03, "all methods": {"on_each_member's_sign": {"agree": 12, "disagree": 0}, "on_each_pair's_order": {"agree": 60, "disagree": 3, "too_close_to_tell": 3}}, "r²SCAN+rVV10 against r²SCAN": {"on_each_member's_sign": {"agree": 12, "disagree": 0}, "on_each_pair's_order": {"agree": 66, "disagree": 0}, "mean_difference": 0.0158, "mean_absolute_difference_as_percent_of_the_mean_size": 1.7, "mean_absolute_difference_in_changes_between_members_as_percent_of_their_mean_size": 2.3}, "PBEsol against r²SCAN": {"on_each_member's_sign": {"agree": 12, "disagree": 0}, "on_each_pair's_order": {"agree": 61, "disagree": 3, "too_close_to_tell": 2}, "mean_difference": -0.0283, "mean_absolute_difference_as_percent_of_the_mean_size": 11.5, "mean_absolute_difference_in_changes_between_members_as_percent_of_their_mean_size": 22.1}, "RPBE against r²SCAN": {"on_each_member's_sign": {"agree": 12, "disagree": 0}, "on_each_pair's_order": {"agree": 60, "disagree": 3, "too_close_to_tell": 3}, "mean_difference": -0.112, "mean_absolute_difference_as_percent_of_the_mean_size": 12.4, "mean_absolute_difference_in_changes_between_members_as_percent_of_their_mean_size": 23.2}}}, {"quantity": "log₁₀ of a lone interstitial's diffusivity in m²/s, in the fastest direction at 400 °C, by transition-state theory with the guest's own vibrations", "methods_and_checks": [{"for": ["H"], "about": "Calculated in VASP, in an ideal crystal, at r²SCAN's structures, which began from learned potentials' searches. The other methods are single points. A check against measurements of hydrogen in compounds had too few cases for a verdict."}, {"for": ["He", "F", "P", "S", "Cl", "Br", "I"], "about": "Calculated in VASP, in an ideal crystal, at r²SCAN's structures, which began from learned potentials' searches. The other methods are single points. We found no sound measurement for this sort of guest and host, so these values are unchecked."}, {"for": ["B", "C", "N", "O"], "about": "Calculated in VASP, in an ideal crystal, at r²SCAN's structures, which began from learned potentials' searches. The other methods are single points. A check against measurements of B, C, N or O in compounds had too few cases for a verdict."}], "members": [{"member": "H", "note": "Its own record lists a doubt.", "r²SCAN": -8.6, "r²SCAN+rVV10": -8.6, "PBEsol": -9.1, "RPBE": -8.6}, {"member": "He", "note": "With vacancies in equilibrium, r²SCAN has at most about 10^-15 of the guests as interstitials at 400 °C. Its own record lists a doubt.", "r²SCAN": -9.9, "r²SCAN+rVV10": -10.0, "PBEsol": -10.8, "RPBE": -10.3}, {"member": "B", "note": "With vacancies in equilibrium, r²SCAN has at most about 10^-11 of the guests as interstitials at 400 °C. Its own record lists a doubt.", "r²SCAN": -21.3, "r²SCAN+rVV10": -21.5, "PBEsol": -19.2, "RPBE": -18.1}, {"member": "C", "note": "With vacancies in equilibrium, r²SCAN has at most about 10^-8 of the guests as interstitials at 400 °C. Its own record lists a doubt.", "r²SCAN": -12.8, "r²SCAN+rVV10": -12.8, "PBEsol": -13.6, "RPBE": -13.1}, {"member": "N", "note": "Its own record lists a doubt.", "r²SCAN": -13.3, "r²SCAN+rVV10": -13.4, "PBEsol": -13.6, "RPBE": -13.0}, {"member": "O", "note": "With vacancies in equilibrium, r²SCAN has at most about 10^-3 of the guests as interstitials at 400 °C. Its own record lists a doubt.", "r²SCAN": -13.2, "r²SCAN+rVV10": -13.3, "PBEsol": -13.4, "RPBE": -12.9}, {"member": "F", "note": "With vacancies in equilibrium, r²SCAN has at most about 10^-18 of the guests as interstitials at 400 °C. Its own record lists a doubt.", "r²SCAN": -9.8, "r²SCAN+rVV10": -9.7, "PBEsol": -8.8, "RPBE": -8.7}, {"member": "P", "note": "With vacancies in equilibrium, r²SCAN has at most about 10^-46 of the guests as interstitials at 400 °C. Its own record lists a doubt.", "r²SCAN": -15.1, "r²SCAN+rVV10": -15.4, "PBEsol": -14.1, "RPBE": -13.3}, {"member": "S", "note": "With vacancies in equilibrium, r²SCAN has at most about 10^-38 of the guests as interstitials at 400 °C. Its own record lists a doubt.", "r²SCAN": -14.1, "r²SCAN+rVV10": -14.1, "PBEsol": -15.0, "RPBE": -14.6}, {"member": "Cl", "note": "With vacancies in equilibrium, r²SCAN has at most about 10^-36 of the guests as interstitials at 400 °C. Its own record lists a doubt.", "r²SCAN": -17.9, "r²SCAN+rVV10": -18.1, "PBEsol": -19.4, "RPBE": -18.4}, {"member": "Br", "note": "In its lowest form the guest has taken a host atom's site, and pushed that atom out. In the lowest interstitial at least one of the host's atoms has left its own site, which may take a high barrier. The values assume that such an atom stays near, though it may go off altogether and leave the guest with a vacancy. By the quicker settings, the guest in the undisturbed crystal lies about 1.0 eV higher, and would have a higher solution energy, a stronger binding to vacancies and perhaps a lower barrier, by up to that much. With vacancies in equilibrium, r²SCAN has at most about 10^-42 of the guests as interstitials at 400 °C. Its own record lists a doubt.", "r²SCAN": -19.6, "r²SCAN+rVV10": -19.7, "PBEsol": -18.0, "RPBE": -18.0}, {"member": "I", "note": "In its lowest form the guest has taken a host atom's site, and pushed that atom out. In the lowest interstitial at least one of the host's atoms has left its own site, which may take a high barrier. The values assume that such an atom stays near, though it may go off altogether and leave the guest with a vacancy. With vacancies in equilibrium, r²SCAN has at most about 10^-44 of the guests as interstitials at 400 °C. Its own record lists a doubt.", "r²SCAN": -31.5, "r²SCAN+rVV10": -31.9, "PBEsol": -29.7, "RPBE": -28.4}], "agreement": {"margin": 0.3, "all methods": {"on_each_member's_sign": {"agree": 12, "disagree": 0}, "on_each_pair's_order": {"agree": 55, "disagree": 2, "too_close_to_tell": 9}}, "r²SCAN+rVV10 against r²SCAN": {"on_each_member's_sign": {"agree": 12, "disagree": 0}, "on_each_pair's_order": {"agree": 64, "disagree": 0, "too_close_to_tell": 2}, "mean_difference": -0.117, "mean_absolute_difference_as_percent_of_the_mean_size": 0.9, "mean_absolute_difference_in_changes_between_members_as_percent_of_their_mean_size": 2.3}, "PBEsol against r²SCAN": {"on_each_member's_sign": {"agree": 12, "disagree": 0}, "on_each_pair's_order": {"agree": 58, "disagree": 2, "too_close_to_tell": 6}, "mean_difference": 0.2, "mean_absolute_difference_as_percent_of_the_mean_size": 6.7, "mean_absolute_difference_in_changes_between_members_as_percent_of_their_mean_size": 20.9}, "RPBE against r²SCAN": {"on_each_member's_sign": {"agree": 12, "disagree": 0}, "on_each_pair's_order": {"agree": 55, "disagree": 2, "too_close_to_tell": 9}, "mean_difference": 0.808, "mean_absolute_difference_as_percent_of_the_mean_size": 7.0, "mean_absolute_difference_in_changes_between_members_as_percent_of_their_mean_size": 22.2}}}]}